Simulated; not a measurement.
{"formula": "CeTe3", "space_group": "Cmcm", "property": "sound speeds, the Debye temperature, and rough estimates of the thermal conductivity", "method": {"name": "Christoffel's equation for sound, starting from the crystal as relaxed in AM05", "program": "VASP 6.6.1", "run_in": "AM05", "by_quantity": ["Debye temperature, longitudinal speed of sound, transverse speed of sound: AM05, from the elastic constants"], "in_general": "The elastic constants, from strained cells in the ground state's own method, give the speeds and the Debye temperature. Cahill's model gives the conductivity of a glass, and Slack's formula a rough one for the crystal, with no scattering calculated and the anharmonicity guessed from Poisson's ratio. In our test on 51 measured crystals, with r²SCAN's elastic constants, Slack's was typically off by a factor of 2.6, either way. The ground state's own program gives the stresses. Our own scripts fit the elastic constants to them, and apply the published formulas.", "caveats": ["AM05 has no long-range dispersion forces, so any speed that rests on contacts between neutral layers, chains or molecules is unsure.", "The ground state's runs didn't search the filling of the open d or f shell, so a state of lower energy, perhaps with a gap, may have been missed."]}, "notes": ["AM05 has no long-range dispersion forces, so any speed that rests on contacts between neutral layers, chains or molecules is unsure."], "caution": "Some of these results are doubtful; see the notes after them.", "values": {"longitudinal_sound_speed_of_a_polycrystal_in_km/s": 2.3, "shear_sound_speed_of_a_polycrystal_in_km/s": 1.35, "Debye_mean_of_the_sound_speeds_in_km/s": 1.1, "highest_sound_speed_in_any_direction_in_km/s": 4.17, "lowest_sound_speed_in_any_direction_in_km/s": 0.8, "acoustic_impedance_of_a_polycrystal_in_MRayl": 16.1, "Debye_temperature_from_the_elastic_constants_in_K": 104, "least_lattice_thermal_conductivity_at_300_K_by_Cahill's_model_in_W/(m_K)": 0.28, "lattice_thermal_conductivity_at_300_K_by_Slack's_formula_in_W/(m_K)": null}, "structure": {"cell": {"a": 4.355, "b": 26.201, "c": 4.357}, "sites": [["Ce", "4c", 0, 0.171, 0.25], ["Te", "4c", 0, 0.2949, 0.25], ["Te", "4c", 0, 0.579, 0.25], ["Te", "4c", 0, 0.921, 0.25]], "relaxed_in": "AM05", "starting_structure": "a calculated one from the Materials Project"}, "notes_on_the_results": {"notes": ["Sound, from the elastic constants by VASP's AM05: in a polycrystal 2.30 km/s lengthwise and 1.35 in shear, from a bulk modulus of 19.9 GPa, a shear modulus of 12.8 GPa and a density of 6.99 g/cm³. Its acoustic impedance is 16.1 MRayl.", "The three waves' speeds in km/s are 3.59, 2.59 and 0.80 along a; 0.89, 0.80 and 0.80 along b. Over all directions they range from 0.80 to 4.17.", "Debye temperature: 104 K, from a mean speed of 1.10 km/s, which is over the single crystal's directions and weights the slowest waves most.", "Cahill's model gives 0.28 W/(m K) at 300 K for the conductivity that its lattice would have as a glass, which is roughly the least that it could have.", "In AM05 it is a metal, whose electrons carry and scatter heat, so Slack's estimate is left out.", "A strain moves atoms by up to 0.13 Å, so a constant may depend on the strain's size."]}, "run_times": {"this_calculation": ["The learned potential PET-OMat, finite-difference Hessian to precondition DFT's relaxation, 7 runs (8 atoms): 13 to 14 s each on 4 vCPUs (AMD EPYC), summing to 93 s.", "VASP, AM05 relaxation in a fixed cell for the elastic constants, 7 runs (8 atoms, 16×16×16 k-mesh, spin-polarised): from 1.8 h (2 steps) to 8.2 h (3 steps) on 16 vCPUs (AMD EPYC), summing to 36 h.", "VASP, AM05 single point for the elastic constants (8 atoms, 16×16×16 k-mesh, spin-polarised): 71 min on 16 vCPUs (AMD EPYC).", "Together these used 597 vCPU-hours."]}}